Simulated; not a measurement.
{"film": "amorphous SiOₓ with x = 1.5", "guest": "V", "charge": "0", "method": "Plane-wave PAW DFT in our DFT code, at Γ, in fixed periodic cells with one added atom of the guest. Many starts were proposed by a learned potential, and r²SCAN found every structure here, with a cutoff of 330 eV, coarse grids and a held total spin. Energies are single points at those structures, with a free spin and the program's search for lower electronic states, in r²SCAN, r²SCAN+rVV10 and PBEsol at 570 eV, and in HSE06 and DD-PBE0 at 510 eV. (The cutoffs are smooth, and the program's warnings quote their upper ends, 10% higher.) Another method may prefer another site, spin or path than r²SCAN's. DD-PBE0 is PBE0 with 1/ε∞ of exact exchange, here 0.39. A full shell with a wide gap was tested for a magnetic state only in r²SCAN. There is no spin–orbit coupling, and no thermal or zero-point term. A cell's highest filled and lowest empty Kohn–Sham levels are given where they lie at the guest, shifted for its images, which can put them outside the gap.", "cells": "The film is modelled by 5 periodic cells, with no surface, which were chosen from 12 for a low energy and a wide gap. Each was built from chosen groups, with no dangling bond, by Wooten, Winer and Weaire's bond switching on our own rough springs, at a chosen 2.2 g/cm³, so its chemistry is assumed, and a deposited film has more defects. The learned potential PET-MAD-S 1.6 then relaxed each, with or without a brief anneal, and kept whichever of 60 or more local disturbances lowered it, and r²SCAN+rVV10 relaxed it to zero stress. This record uses 2 of them.", "check_against_measurements": "This film and charge haven't been checked. In the method's main check, which it missed, singly charged ions' barriers in SiO₂ and As₂Se₃ were about a quarter too low. Six looser comparisons were from 56% too low to 31% too high, and four disputed or doubtful measurements were missed by factors of 2 to 9.", "known_errors": "Cells' barriers scatter by a median 21% of their mean. A missed chain leaves a barrier too high, and a missed site too low. Searched twice as hard from another seed, 11 barriers under 2.8 eV moved by a mean of 7% (37% at worst). Higher ones are usually too high: 11 moved by a mean of 12% (39% at worst), mostly downwards. The RPA, at r²SCAN's structures, differed from 113 full shells' barriers by a mean of 4%, and VASP's r²SCAN from 14 barriers by 1%. In cells four times as large, 9 barriers at charge +1 moved by a mean of 1.4%, and 3 other saddles weren't found again. Real films have rarer and deeper traps, and other defects, than a few small cells do.", "film_alone": {"atoms_in_a_cell": {"Si": 44, "O": 66}, "density_g_per_cm3": 2.22, "r²SCAN_permittivity_at_Γ_as_a_median_of_three_cells": {"static": 4.45, "optical": 2.58}, "gap_at_Γ_eV": {"r²SCAN": 3.25, "r²SCAN+rVV10": 3.2, "PBEsol": 2.83, "HSE06": 4.02, "DD-PBE0": 5.84}}, "definitions": "A cell's barrier is the highest top on the lowest chain of hops found that takes the guest from its lowest site to a site at least 10 Å away, and counts from the lowest site. The search, in r²SCAN, pulled the guest from the low sites in many directions, ran elastic bands between some of them, converged the saddles that mattered, and relaxed to both sides of each. The other methods were run only at the first site and r²SCAN's one or two highest tops, so they can miss their own highest. It's that atom's own barrier, with no field and no other defect. The charge is the whole cell's, and the barrier has no correction for its images. The film's strain energy is that of its atoms as they stand, with the guest taken away, over the untouched film. Its lasting change compares the last site with the first, each emptied and relaxed. Two of the film's atoms count as bonded up to 0.33 Å over their covalent radii's sum, unless both are Si, Ge, B or P and they share two or more N, O or C neighbours. A bond is listed as broken or made only if their distance also changes by over 0.5 Å, and a metal's contacts with metals, Si or Ge aren't listed.", "this_charge's_mean_energy_over_the_stablest_at_mid-gap_eV": {"r²SCAN": 0.0, "HSE06": 0.03}, "mean_barrier_eV": {"r²SCAN": 1.98, "r²SCAN+rVV10": 1.98, "PBEsol": 1.67, "HSE06": 2.17, "DD-PBE0": 2.47}, "methods_spread_percent_of_r²SCAN's": 40, "methods_agree_on_the_cells'_order": false, "rates": {"about": "log₁₀ of the rate a second of such a move, from each method's mean barrier, with an assumed prefactor of 10¹³ a second, no field, and the film and the charge unchanged. An error of 0.2 eV is 1.5 powers of ten at 400 °C.", "100 °C": {"r²SCAN": -13.7, "r²SCAN+rVV10": -13.7, "PBEsol": -9.6, "HSE06": -16.3, "DD-PBE0": -20.4, "r²SCAN's_slowest_and_fastest_cells": [-14.1, -13.5]}, "400 °C": {"r²SCAN": -1.8, "r²SCAN+rVV10": -1.8, "PBEsol": 0.5, "HSE06": -3.2, "DD-PBE0": -5.5, "r²SCAN's_slowest_and_fastest_cells": [-2.0, -1.7]}}, "by_cell": {"cell 1": {"search": "181 pulls and 12 bands met 125 sites and 15 converged saddles, in 8,373 force calls, of which the last 4,255 gained little or nothing.", "barrier_eV": {"r²SCAN": 1.96, "r²SCAN+rVV10": 1.97, "PBEsol": 1.51, "HSE06": 2.18, "DD-PBE0": 2.6}, "r²SCAN": {"lowest_site": {"film's_bonds_changed": {"broken": {"Si–O": 1}}, "neighbours_Å": "O 1.84, O 2.10, O 2.42, Si 2.51", "cell's_moment_μB": 3.0, "guest's_Hirshfeld_moment_μB": 2.65, "highest_filled_level": {"over_the_film's_valence_edge_eV": 1.51, "share_on_the_guest": 0.75}, "lowest_empty_level": {"over_the_film's_valence_edge_eV": 3.36, "share_on_the_guest": 0.59}, "film's_strain_energy_eV": 4.63, "atoms_within_3.6_Å_of_the_guest_xyz": "O 0.62 -1.73 0.06; O -1.26 0.81 1.48; O -0.91 1.70 -1.47; Si 2.35 0.40 0.80; Si 1.70 -2.28 -1.04; Si -0.23 1.57 2.62; Si 1.71 2.38 1.63; Si -0.11 1.68 -2.92; Si -2.95 0.90 1.38; O -0.39 0.20 -3.48; Si -2.10 2.69 -0.83; O -3.12 1.74 -0.01"}, "highest_top": {"distance_from_the_lowest_site_Å": 9.6, "film's_bonds_changed_since_then": {"made": {"Si–O": 1}}, "neighbours_Å": "O 2.17, O 2.27, Si 2.40, Si 2.43, Si 2.44, O 2.51, Si 2.52, Si 2.59", "cell's_moment_μB": 3.0, "guest's_Hirshfeld_moment_μB": 2.19, "highest_filled_level": {"over_the_film's_valence_edge_eV": 2.15, "share_on_the_guest": 0.38}, "lowest_empty_level": {"over_the_film's_valence_edge_eV": 3.01, "share_on_the_guest": 0.3}, "film's_strain_energy_eV": 1.57, "atoms_within_3.6_Å_of_the_guest_xyz": "O -0.10 1.35 -1.70; O -0.25 -2.04 -0.96; Si 0.66 -2.27 0.45; Si 0.94 1.21 1.89; Si 0.67 2.30 -0.47; O -2.14 1.04 0.80; Si 2.33 -0.36 0.90; Si -1.29 0.52 2.18; Si 0.50 0.40 -2.91; Si -0.55 -1.75 -2.58; O -0.31 -2.74 1.68; Si -1.56 -1.81 2.27; O 2.11 0.26 -2.61; O 2.24 2.35 -0.94; O 3.43 0.08 -0.27; Si 3.06 1.07 -1.53"}, "hops": [{"top_eV": 1.81, "neighbours_at_the_top_Å": "O 2.16, O 2.27, Si 2.40, O 2.47, Si 2.52, Si 2.56, O 2.62", "next_site_eV": 0.16, "neighbours_there_Å": "O 1.91, O 2.15, O 2.27, Si 2.48, O 2.50", "guest_moves_Å": 5.0, "film's_largest_move_Å": 1.6, "lesser_sites_passed": 3}, {"top_eV": 0.73, "top_is": "the highest point of a pull or a band, as no saddle converged", "neighbours_at_the_top_Å": "O 1.86, Si 2.55, O 2.62, O 2.68, O 2.72", "next_site_eV": 0.35, "neighbours_there_Å": "O 1.91, O 2.26, O 2.31, Si 2.50", "guest_moves_Å": 2.5, "film's_largest_move_Å": 0.4, "lesser_sites_passed": 1}, {"top_eV": 1.73, "neighbours_at_the_top_Å": "O 2.05, O 2.16, O 2.18, Si 2.28, O 2.29", "next_site_eV": 0.29, "neighbours_there_Å": "O 1.93, O 2.14, O 2.21, Si 2.51", "guest_moves_Å": 2.3, "film's_largest_move_Å": 1.0}, {"top_eV": 1.2, "neighbours_at_the_top_Å": "O 2.12, O 2.19, O 2.27, O 2.35, O 2.64", "next_site_eV": 0.42, "neighbours_there_Å": "O 2.09, O 2.17, O 2.33, O 2.43, O 2.58", "guest_moves_Å": 1.3, "film's_largest_move_Å": 0.9}, {"top_eV": 1.96, "neighbours_at_the_top_Å": "O 2.17, O 2.27, Si 2.40, Si 2.43, Si 2.44, O 2.51, Si 2.52, Si 2.59", "next_site_eV": 1.64, "neighbours_there_Å": "O 2.17, O 2.21, Si 2.27, Si 2.28, Si 2.45, O 2.64", "guest_moves_Å": 2.2, "film's_largest_move_Å": 0.6, "lesser_sites_passed": 1}], "film's_bonds_changed_at_the_end": {"broken": {"Si–Si": 1}, "made": {"Si–O": 1}}, "lasting_change_in_the_film_eV": 0.0}}, "cell 2": {"search": "10 paths that a learned potential proposed, 176 pulls (18 of them drawing together atoms of the film that had lost a bond) and 12 bands met 151 sites and 28 converged saddles, in 10,319 force calls, of which the last 4,085 gained little or nothing.", "barrier_eV": {"r²SCAN": 2.01, "r²SCAN+rVV10": 1.98, "PBEsol": 1.83, "HSE06": 2.16, "DD-PBE0": 2.35}, "r²SCAN": {"lowest_site": {"film's_bonds_changed": {"broken": {"Si–O": 1}}, "neighbours_Å": "O 1.84, O 2.14, O 2.43, Si 2.54, O 2.64", "cell's_moment_μB": 3.0, "guest's_Hirshfeld_moment_μB": 2.61, "highest_filled_level": {"over_the_film's_valence_edge_eV": 0.96, "share_on_the_guest": 0.77}, "lowest_empty_level": {"over_the_film's_valence_edge_eV": 2.65, "share_on_the_guest": 0.74}, "film's_strain_energy_eV": 5.03, "atoms_within_3.6_Å_of_the_guest_xyz": "O 1.50 0.03 1.07; O 0.61 -0.56 -1.97; O -2.25 -0.35 -0.84; Si -1.09 -1.77 1.47; O 1.36 1.79 -1.39; Si -1.87 -2.01 -0.63; Si 0.21 -2.20 -1.79; Si 1.27 0.79 -2.67; Si 1.84 0.44 2.57; O 1.34 -2.92 -0.85; Si -3.31 0.65 -0.06; O -2.68 2.12 -0.26"}, "highest_top": {"distance_from_the_lowest_site_Å": 4.1, "film's_bonds_changed_since_then": {"broken": {"Si–Si": 1}, "made": {"Si–O": 1}}, "neighbours_Å": "O 2.10, O 2.11, O 2.31, Si 2.49", "cell's_moment_μB": 3.0, "guest's_Hirshfeld_moment_μB": 2.87, "highest_filled_level": {"over_the_film's_valence_edge_eV": 2.0, "share_on_the_guest": 0.15}, "film's_strain_energy_eV": 2.45, "atoms_within_3.6_Å_of_the_guest_xyz": "O -1.12 0.70 -1.63; O 0.46 -1.15 1.71; O -1.88 -1.31 -0.28; Si 1.08 1.89 1.20; Si 0.10 1.89 -1.61; Si -2.47 -0.16 -1.32; Si 1.52 -0.01 2.40; O 0.77 -2.81 -0.20; Si 0.31 -2.74 1.37; O 3.22 0.72 -1.07; Si 2.27 1.50 -2.17; O -0.61 3.29 -1.19"}, "hops": [{"top_eV": 1.29, "neighbours_at_the_top_Å": "O 1.84, O 1.95, O 2.06, Si 2.51, Si 2.52", "next_site_eV": 0.38, "neighbours_there_Å": "O 1.85, O 2.07, O 2.08, Si 2.55", "guest_moves_Å": 2.7, "film's_largest_move_Å": 2.0, "lesser_sites_passed": 2}, {"top_eV": 1.8, "neighbours_at_the_top_Å": "O 1.98, O 2.30, O 2.35, O 2.39, Si 2.54", "next_site_eV": 0.68, "neighbours_there_Å": "O 2.09, O 2.27, O 2.42, Si 2.46, Si 2.47", "guest_moves_Å": 2.5, "film's_largest_move_Å": 2.1, "lesser_sites_passed": 4}, {"top_eV": 2.01, "neighbours_at_the_top_Å": "O 2.10, O 2.11, O 2.31, Si 2.49", "next_site_eV": 0.8, "neighbours_there_Å": "O 1.91, O 2.23, O 2.27, O 2.32, Si 2.44", "guest_moves_Å": 1.4, "film's_largest_move_Å": 1.7, "lesser_sites_passed": 1}, {"top_eV": 1.86, "neighbours_at_the_top_Å": "O 2.06, O 2.20, O 2.27, O 2.69, O 2.72", "next_site_eV": 0.57, "neighbours_there_Å": "O 1.96, O 2.20, O 2.27, Si 2.53", "guest_moves_Å": 4.0, "film's_largest_move_Å": 1.2, "lesser_sites_passed": 3}, {"top_eV": 1.7, "neighbours_at_the_top_Å": "O 2.09, O 2.19, Si 2.38, Si 2.42, Si 2.63", "next_site_eV": 0.33, "neighbours_there_Å": "O 1.88, O 2.18, Si 2.33, Si 2.48, Si 3.01", "guest_moves_Å": 2.3, "film's_largest_move_Å": 1.4, "lesser_sites_passed": 2}, {"top_eV": 1.32, "neighbours_at_the_top_Å": "O 1.92, Si 2.35, O 2.52, Si 2.66, Si 2.87", "next_site_eV": 0.84, "neighbours_there_Å": "O 1.92, O 2.20, Si 2.53", "guest_moves_Å": 2.5, "film's_largest_move_Å": 0.7}], "film's_bonds_changed_at_the_end": {"broken": {"Si–Si": 1, "Si–O": 1}, "made": {"Si–Si": 1, "Si–O": 1}}, "lasting_change_in_the_film_eV": 0.0}}}, "run_times": ["further relaxations at one charge, in r²SCAN at the searches' cutoff, in our DFT code, 2 runs (111 atoms): 205 to 218 s each on one H100.", "a stretch of the search for hops, in r²SCAN at the searches' cutoff, in our DFT code, 3 runs (111 atoms): 879 to 2,126 s each on one H100.", "bands that could complete a lower chain, in r²SCAN at the searches' cutoff, in our DFT code, 2 runs (111 atoms): 132 to 151 s each on one H100.", "single points in r²SCAN, with the search for lower states, in our DFT code, 6 runs (110 to 111 atoms): 453 to 981 s each on 8 vCPUs (AMD EPYC 9755).", "single points in r²SCAN, then r²SCAN+rVV10, then PBEsol, with the search for lower states, in our DFT code, 6 runs (111 atoms): 296 to 502 s each on 8 vCPUs (AMD EPYC 9755).", "single points in HSE06, then DD-PBE0, with the search for lower states, in our DFT code, 6 runs (111 atoms): 35 to 50 s each on one H100.", "relaxations of the film with the guest taken out, in r²SCAN at the searches' cutoff, in our DFT code, 2 runs (110 atoms): 253 to 297 s each on 4 vCPUs (AMD EPYC 9755).", "searches for saddles and their ends with a learned potential, and not DFT, 2 runs (111 atoms): 251 to 859 s each on one shared H100.", "saddles from proposed paths, in r²SCAN at the searches' cutoff, in our DFT code (111 atoms): 691 s on one H100."]}